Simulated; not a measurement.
{"formula": "SrTeSe2", "space_group": "Pm", "property": "refractive index and optical absorption", "method": {"name": "r²SCAN+rVV10 by independent particles, moved to HSE06's gap, without excitons, local fields, phonons or spin–orbit coupling", "program": "dft", "known_error": "In our tests on 54 crystals with direct gaps over 1.2 eV, it missed the refractive index measured below the gap by 3% on average, while Abbe numbers were about a quarter too high, and absorption near the edge was often only half the measured."}, "notes": ["If p, d or f levels of Te form a band edge, spin–orbit coupling mixes them, which can brighten a weak or forbidden transition, though not one that parity forbids, and can shrink the spread between polarisations.", "Coordinates of k are in the reciprocal axes of the conventional cell.", "The remaining notes are on the crystal's structure and ground state.", "Without spin–orbit coupling, a narrow gap in r²SCAN+rVV10 of a compound of Sb, Te, Hg or Tl can be too wide as well as too narrow.", "With spin–orbit coupling a gap in r²SCAN+rVV10 is usually too narrow, so it needn't be nearer the real one than the gap without."], "caution": "Some of these results are doubtful; see the notes after them.", "structure": {"cell": {"a": 4.434, "b": 7.746, "c": 7.077, "beta": 92.34}, "sites": [["Sr", "1a", 0, 0, 0], ["Sr", "1b", 0.0126, 0.5, 0.3013], ["Te", "1a", 0.2559, 0, 0.4734], ["Te", "1b", 0.3258, 0.5, 0.8731], ["Se", "2c", -0.0094, 0.25, 0.6492], ["Se", "2c", 0.5133, 0.2546, 0.1405]], "relaxed_in": "r²SCAN+rVV10", "starting_structure": "a calculated one from the Alexandria database"}, "values": {"refractive_index_at_long_wavelengths": 3.35, "electronic_permittivity": 11.2, "refractive_index_at_589_nm": 3.85, "refractive_index_at_589_nm_by_polarisation": {"at 20° from a": 2.74, "at 18° from c": 3.41, "along b": 5.03}, "birefringence_at_long_wavelengths": 1.221, "birefringence_at_589_nm": 2.287, "abbe_number": null, "onset_of_direct_absorption_at_1_per_μm_eV": 1.15, "onset_above_band_gap_eV": 0.22, "onset_of_direct_absorption_at_10_per_μm_eV": 1.54, "direct_absorption_at_589_nm_per_μm": 28, "efficiency_of_an_ideal_solar_cell_0.5_μm_thick_by_direct_absorption_percent": 24.8}, "ground_state": {"method": "r²SCAN+rVV10", "program": "dft", "energy_above_hull_meV_per_atom": 56, "magnetic_order": "none"}, "notes_on_the_results": {"notes": ["Every transition is moved up by 0.32 eV, which makes the least direct gap 1.13 eV, as in HSE06. The band gap in HSE06 is 0.94 eV, and without phonons nothing is absorbed between the two.", "The transition across r²SCAN+rVV10's least direct gap, at a point near k = (0.22, 0, −0.01), is weak: its Kane energy 2|p|²/m is 0.92 eV, as a mean over polarisations. The first transition at that point whose mean Kane energy is 1 eV or more lies 0.87 eV higher.", "Some polarisation reaches 1 per μm at 1.13 eV, and at 1.37 eV all of them do, a spread of 0.24 eV. The first polarisation lies at 28° from c and the last along b, 90° apart.", "Up to 8 eV, the mean ε₂, smoothed, has peaks of 16 at 2.5 eV and 6.4 at 6.9 eV.", "Light of 589 nm lies above the direct gap, so the index there is the real part of a complex one, which we haven't tested and which can change fast with the wavelength. The mean index doesn't rise from 656 nm to 486, where it is 4.07 and 3.53, so it has no Abbe number.", "Sunlight (AM1.5G) offers 51.5 mA/cm² above the band gap of 0.94 eV, of which a film 500 nm thick on a mirror, with no reflection at its front, absorbs 41.8 by direct transitions. With only the radiative loss of a perfect absorber with that gap, a film's efficiency would be 24.8%.", "Spin–orbit coupling, which is left out, narrows the least direct gap by 0.13 eV, and may move the onsets by as much.", "The onsets share the error of HSE06's gap. In our tests on 27 semiconductors to which it gave under 1 eV, HSE06 missed the measured gap by 0.2 eV on average."]}, "run_times": {"this_property": ["HSE06 single point with band energies (8 atoms, 72 k-points, bands at 7 k-points): 50 s on 16 vCPUs (AMD EPYC).", "r²SCAN+rVV10 single point with independent-particle optics, 2 runs (8 atoms, 144 k-points): 62 s (1 k-point for the optics, 24 empty bands) and 22 min (53 empty bands) on 4 vCPUs (AMD EPYC).", "Together these used 1.7 vCPU-hours."]}}